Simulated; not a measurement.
{"formula": "ZnSiAs2", "space_group": "I-42d", "property": "the electronic permittivity and Born charges in a chosen functional, on the same structure", "method": {"name": "the electrons' response, starting from the crystal as relaxed in r²SCAN", "program": "our DFT code", "settings": {"functional": "pbesol"}, "run_in": "PBEsol", "as_run": ["Our DFT code calculated the response to a field by perturbation theory in PBEsol, on the structure from r²SCAN."], "by_quantity": ["birefringence: PBEsol, on the structure from r²SCAN, of the electrons alone, at long wavelengths; in size", "electronic permittivity: PBEsol, on the structure from r²SCAN", "refractive index: PBEsol, on the structure from r²SCAN, of the electrons alone, at long wavelengths"], "in_general": "Perturbation theory in the chosen functional, with no U, gives the electrons' response to a uniform field, with local fields and exchange and correlation. The structure and magnetic order stay the ground state's, so a difference between functionals is the electrons' alone. Against about 20 crystals' measurements, the mean permittivity in PBEsol was typically 10% high, in r²SCAN 4% high and in HSE06 2% off, more at narrow gaps. Our DFT code, or in a repeat VASP, gives the permittivity and the Born charges, and our own scripts impose the crystal's symmetry and the charges' sum rule, and take square roots for the indices."}, "notes": ["Our DFT code calculated the response to a field by perturbation theory in PBEsol, on the structure from r²SCAN."], "values": {"electronic_permittivity_in_PBEsol": 13.06, "refractive_index_in_PBEsol": 3.614, "birefringence_in_PBEsol": 0.045}, "structure": {"cell": {"a": 5.606, "c": 10.926}, "sites": [["Zn", "4a", 0, 0, 0], ["Si", "4b", 0, 0, 0.5], ["As", "8d", 0.2628, 0.25, 0.125]], "relaxed_in": "r²SCAN", "starting_structure": "a calculated one from the Materials Project"}, "notes_on_the_results": {"notes": ["Electronic permittivity ε∞, with the ions held: 12.95 in the plane of a and b and 13.28 along c, with a mean of 13.06. Well below the gap and above the vibrations, the mean gives a refractive index of 3.614, and the birefringence is 0.045, with the higher index for a field along c.", "Born charges in e, as means over directions: Zn +1.77, Si +1.82, As −1.80."]}, "run_times": {"this_calculation": ["Our DFT code, PBEsol single point (8 atoms, 147 k-points): 4 s on 4 vCPUs (AMD EPYC).", "Our DFT code, PBEsol DFPT permittivity and Born charges with their ground state (8 atoms, 147 k-points, 3,264-point non-uniform k-mesh for the field's response in a reduced basis): 5.7 min on 32 vCPUs (Intel Xeon).", "Together these used 3.0 vCPU-hours."]}}